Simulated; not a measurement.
{"formula": "MgV6O5F19", "space_group": "P1", "property": "altermagnetism and spin splitting", "method": {"name": "r²SCAN+U+rVV10 (U = 1 eV on V)", "program": "dft", "known_error": "Its classing of a given order agreed with a second analysis for all 137 antiferromagnets in our tests, so it is as sure as the calculated order and structure."}, "notes": ["The remaining notes are on the crystal's structure and ground state.", "In our tests on five chlorides and bromides, the gap in r²SCAN with a U was up to 1.5 eV too narrow. We have tested no fluoride, whose gap may be several eV too narrow.", "r²SCAN+U+rVV10 can choose the wrong magnetic order, or give one to a crystal that really has none.", "A U can give moments to a compound with one d electron that really has none, as it does the metal SrVO₃, and VO₂, whose ions really pair."], "caution": "The crystal's structure or ground state is in some doubt; see the notes after the results.", "structure": {"cell": {"a": 5.165, "b": 5.258, "c": 14.379, "alpha": 79.8, "beta": 89.64, "gamma": 88.92}, "sites": [["Mg", "1a", 0.001, 0.013, -0.004], ["V", "1a", 0.2536, 0.3902, 0.8291], ["V", "1a", 0.261, 0.9293, 0.5166], ["V", "1a", 0.2776, 0.6209, 0.2001], ["V", "1a", 0.6918, 0.8704, 0.8254], ["V", "1a", 0.728, 0.4254, 0.5172], ["V", "1a", 0.7475, 0.1524, 0.2039], ["O", "1a", 0.4389, 0.6929, 0.4946], ["O", "1a", 0.4557, 0.0879, 0.8103], ["O", "1a", 0.4614, 0.3719, 0.177], ["O", "1a", 0.5455, 0.5877, 0.8211], ["O", "1a", 0.5565, 0.1901, 0.497], ["F", "1a", 0.0373, 0.2756, 0.547], ["F", "1a", 0.0564, 0.9441, 0.2109], ["F", "1a", 0.0551, 0.6656, 0.8632], ["F", "1a", 0.1439, 0.445, 0.7159], ["F", "1a", 0.1723, 0.087, 0.4047], ["F", "1a", 0.1714, 0.7336, 0.0697], ["F", "1a", 0.2899, 0.2558, 0.9574], ["F", "1a", 0.3168, 0.6057, 0.3223], ["F", "1a", 0.3361, 0.932, 0.6345], ["F", "1a", 0.5601, 0.8683, 0.1742], ["F", "1a", 0.6563, 0.4422, 0.6347], ["F", "1a", 0.6875, 0.0635, 0.3218], ["F", "1a", 0.7019, 0.8286, 0.9569], ["F", "1a", 0.8299, 0.221, 0.0738], ["F", "1a", 0.8276, 0.5696, 0.4054], ["F", "1a", 0.848, 0.9345, 0.7177], ["F", "1a", 0.944, 0.1606, 0.8597], ["F", "1a", 0.9513, 0.4373, 0.2204], ["F", "1a", 0.9566, 0.7817, 0.543]], "relaxed_in": "r²SCAN+U+rVV10 (U = 1 eV on V)", "starting_structure": "a calculated one from the Materials Project"}, "values": {"is_altermagnet": false, "largest_spin_moment_within_a_sphere_μB": 0.78}, "ground_state": {"method": "r²SCAN+U+rVV10", "program": "dft", "energy_above_hull_meV_per_atom": 49, "magnetic_order": "antiferromagnetic"}, "notes_on_the_results": {"notes": ["In the calculated order, spins are parallel out to 3.71 Å, and opposed in all of the V3–V6 pairs at 3.74 Å and in all at 3.88 Å. An element's sites are numbered as they come in the structure. The real crystal's pattern can be another.", "It isn't an altermagnet, since a translation takes one spin's atoms to the other's, which makes the two spins' bands the same at every k-point. None of the orders that were searched is one.", "The remaining notes are on the crystal's structure and ground state.", "Another structure of this formula, one from the Materials Project in space group P1 too but with its atoms arranged differently, lies 10 meV per atom below the crystal."]}}